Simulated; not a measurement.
{"title": "K dissolved in Ru₂Al₃", "series": ["Guests in Ru₂Al₃, on the Al site", "Guests in Ru₂Al₃, on the Ru site", "K in intermetallic compounds, on a host atom's site"], "method": "Plane-wave PAW DFT in our DFT code, in a neutral periodic cell of the ideal crystal, of fixed size, at 0 K, with no zero-point energy or spin–orbit coupling. The learned potential PET-MAD-S 1.6 proposed starting structures, and gives none of the values. r²SCAN relaxed them with quicker settings: a 2×2×2 k-mesh, a smearing of 0.2 eV, coarser grids, larger cores for a host's late metals, and plane waves that fade out around 390 eV. r²SCAN's energies are single points at those structures, on a 5×5×5 mesh (interpolated from a coarser one) with that cutoff at 450 eV and a search for lower electronic and magnetic states, and are extrapolated from a smearing of 0.1 eV to none. PBEsol, RPBE and optB86b-vdW gave single points on the coarse mesh, with spin only where r²SCAN has moments and with those structures stretched to each one's own lattice, and take r²SCAN's correction for the mesh.", "definitions": "A solution energy is that of putting one guest atom in the crystal, and is positive where that costs energy. The guest comes from body-centred cubic K. A removed host atom goes to a reservoir at either of two limits. Each is where the host meets that pure element (hexagonal close-packed Ru; face-centred cubic Al) or, if that comes first, where the other element's vacancies cost nothing. Each method has its own limits, which are named as in r²SCAN. These are outer bounds, which ignore antisites, the host's other compounds and any that the guest would form. A relaxation volume is by how much the defect would swell the crystal at a fixed shape (which the bulk modulus also assumes), from the cell's pressure. The strain energy is roughly what that swelling would take off the solution energy, and hasn't been taken off. A route's highest saddle includes the making of any vacancy, and so is its activation energy in equilibrium, along its easiest direction. Routes and sites that aren't listed aren't compared, and may be lower.", "known_errors": "These solution energies haven't been checked against measurements. In compounds, activation energies were on average 51% off the measured ones, and 9 of 10 were too high. That misses our mark for the values. In tests, a final mesh 1.6 times as dense moved 9 solution energies by 0.03 eV on average (0.9% of their size, and 0.06 eV at most). Cells of twice the size moved 15 solution energies by 0.05 eV on average (1.4% of their size, and 0.19 eV at most). VASP in our DFT code's place moved 9 solution energies by 0.01 eV on average (0.3% of their size, and 0.03 eV at most).", "doubts": ["Some of these results are doubtful; see the notes after them."], "host": {"name": "Ru₂Al₃", "structure": "Os₂Al₃ type", "space_group": "I4/mmm (139)", "r²SCAN lattice constants, Å": [3.077, 3.077, 14.287], "r²SCAN bulk modulus, GPa": 194, "supercell": "125 sites, at least 13.01 Å from their images", "formation energy, eV per atom": {"r²SCAN": -0.77, "PBEsol": -0.67, "RPBE": -0.67, "optB86b-vdW": -0.67}, "r²SCAN mean Bader charges, e": {"Ru": -2.96, "Al": 1.98}, "r²SCAN chemical potentials, in eV from the pure elements'": {"Ru-rich": {"Ru": 0.0, "Al": -1.28}, "Al-rich": {"Ru": -1.91, "Al": 0.0}}}, "sites": {"on the Ru site": {"solution energy, eV": {"against pure Ru": {"r²SCAN": 6.93, "PBEsol": 6.37, "RPBE": 6.67, "optB86b-vdW": 6.25}, "Ru-rich": {"r²SCAN": 6.93, "PBEsol": 6.37, "RPBE": 6.67, "optB86b-vdW": 6.25}, "Al-rich": {"r²SCAN": 5.02, "PBEsol": 4.7, "RPBE": 4.99, "optB86b-vdW": 4.58}}, "agreement": "r²SCAN, PBEsol, RPBE and optB86b-vdW put its value against pure Ru from 6.25 to 6.93 eV, a spread of 10% of r²SCAN's value.", "in r²SCAN": {"guest's nearest atoms' distances, Å": {"Ru": [2.75, 3.08, 3.08, 3.08, 3.08], "Al": [2.76, 2.76, 2.76, 2.76, 2.84, 2.84, 2.84, 2.84, 3.34]}, "guest's Bader charge, e": 0.44, "guest's Bader volume, Å³": 13.2, "guest's moment, μB": 0.04, "relaxation volume, Å³": 17.4, "those distances in the perfect crystal, Å": {"Al": [2.51, 2.51, 2.51, 2.51, 2.65, 2.65, 2.65, 2.65, 2.86], "Ru": [3.02, 3.08, 3.08, 3.08, 3.08]}, "guest's distance from the site, Å": 0.35, "largest move of a host atom, Å": 0.3, "strain energy of the fixed cell, eV": 0.11, "atoms around the guest (x y z from it, Å)": "Ru 0.00 0.00 -2.75; Al -1.73 -1.73 -1.27; Al 1.73 -1.73 -1.27; Al 1.73 1.73 -1.27; Al -1.73 1.73 -1.27; Al -1.63 -1.63 1.67; Al 1.63 -1.63 1.67; Al 1.63 1.63 1.67; Al -1.63 1.63 1.67; Ru 0.00 -3.06 0.34; Ru 3.06 0.00 0.34; Ru -3.06 0.00 0.34; Ru 0.00 3.06 0.34; Al 0.00 0.00 3.34"}}, "on the Al site": {"solution energy, eV": {"against pure Al": {"r²SCAN": 6.94, "PBEsol": 6.43, "RPBE": 6.7, "optB86b-vdW": 6.21}, "Ru-rich": {"r²SCAN": 5.66, "PBEsol": 5.31, "RPBE": 5.58, "optB86b-vdW": 5.09}, "Al-rich": {"r²SCAN": 6.94, "PBEsol": 6.43, "RPBE": 6.7, "optB86b-vdW": 6.21}}, "agreement": "r²SCAN, PBEsol, RPBE and optB86b-vdW put its value against pure Al from 6.21 to 6.94 eV, a spread of 11% of r²SCAN's value.", "in r²SCAN": {"guest's nearest atoms' distances, Å": {"Ru": [2.73, 2.73, 2.73, 2.73, 2.81], "Al": [2.74, 2.74, 2.74, 2.74, 2.99, 3.09, 3.09, 3.09, 3.09]}, "guest's Bader charge, e": 0.42, "guest's Bader volume, Å³": 12.3, "guest's moment, μB": 0.0, "relaxation volume, Å³": 12.2, "those distances in the perfect crystal, Å": {"Ru": [2.51, 2.51, 2.51, 2.51, 2.86], "Al": [2.7, 2.7, 2.7, 2.7, 2.77, 3.08, 3.08, 3.08, 3.08]}, "guest's distance from the site, Å": 0.18, "largest move of a host atom, Å": 0.14, "strain energy of the fixed cell, eV": 0.05, "atoms around the guest (x y z from it, Å)": "Ru 1.60 1.60 1.53; Ru 1.60 -1.60 1.53; Ru -1.60 1.60 1.53; Ru -1.60 -1.60 1.53; Al 1.63 -1.63 -1.49; Al -1.63 -1.63 -1.49; Al 1.63 1.63 -1.49; Al -1.63 1.63 -1.49; Ru 0.00 0.00 -2.81; Al 0.00 0.00 2.99; Al 3.08 0.00 0.21; Al 0.00 3.08 0.21; Al 0.00 -3.08 0.21; Al -3.08 0.00 0.21", "each Wyckoff site's energy over the lowest, with the quicker settings, eV": [["2a", 0.56], ["4e", 0.0]]}}}, "compared": {"Ru-rich": {"lowest of these sites": {"r²SCAN": "Al site", "PBEsol": "Al site", "RPBE": "Al site", "optB86b-vdW": "Al site"}, "each route's highest saddle over the guest on its lowest site, eV": {"by Ru vacancies": {"r²SCAN": 6.19, "PBEsol": 5.76, "RPBE": 5.48, "optB86b-vdW": 5.68}, "by Al vacancies": {"r²SCAN": 3.02, "PBEsol": 2.97, "RPBE": 2.65, "optB86b-vdW": 2.77}}, "lowest of these routes": {"r²SCAN": "by Al vacancies", "PBEsol": "by Al vacancies", "RPBE": "by Al vacancies", "optB86b-vdW": "by Al vacancies"}}, "Al-rich": {"lowest of these sites": {"r²SCAN": "Ru site", "PBEsol": "Ru site", "RPBE": "Ru site", "optB86b-vdW": "Ru site"}, "each route's highest saddle over the guest on its lowest site, or in a pair with a vacancy where that lies lower, eV": {"by Ru vacancies": {"r²SCAN": 4.35, "PBEsol": 4.23, "RPBE": 3.98, "optB86b-vdW": 4.09}, "by Al vacancies": {"r²SCAN": 7.56, "PBEsol": 7.03, "RPBE": 6.76, "optB86b-vdW": 6.76}}, "such a pair's depth under the lowest site, with its vacancy paid for and with no clusters, eV": {"on Ru sites": {"r²SCAN": 1.35, "PBEsol": 1.21, "RPBE": 1.28, "optB86b-vdW": 1.24}}, "lowest of these routes": {"r²SCAN": "by Ru vacancies", "PBEsol": "by Ru vacancies", "RPBE": "by Ru vacancies", "optB86b-vdW": "by Ru vacancies"}}}, "notes_on_the_results": {"doubts": ["In r²SCAN the guest and a vacancy on the Ru sites still attract by 0.23 eV when 5.3 Å apart. If that comes from the cell's size, that site's solution, binding and activation energies are off by up to as much.", "The route by Ru vacancies has doubts, which its own record lists.", "The route by Al vacancies has doubts, which its own record lists."]}, "run_times": ["r²SCAN relaxation of the perfect supercell, in our DFT code (125 atoms): 48 s on 16 vCPUs (AMD EPYC).", "r²SCAN single points at the full cutoff, on the fine mesh with a search for lower electronic states, and on the coarse mesh, in our DFT code, 3 runs (125 atoms): 29 to 55 s each on one H100.", "single points in PBEsol, RPBE, optB86b-vdW, in our DFT code, 3 runs (125 atoms): 10 to 36 s each on one H100.", "relaxations of a reference crystal or molecule in each functional, in our DFT code, 8 runs (1 to 5 atoms): 5 to 53 s each on 8 vCPUs (AMD EPYC).", "a search for single sites' forms with the learned potential PET-MAD-S 1.6, which only proposes structures, 2 runs (125 atoms): 72 to 105 s each on 4 vCPUs (Intel Xeon).", "r²SCAN relaxations of one site, in our DFT code, 2 runs (125 atoms): 59 to 110 s each on 8 vCPUs (AMD EPYC 9755)."]}